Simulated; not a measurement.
{"formula": "TiFeCoAl", "space_group": "F-43m", "property": "quasiparticle band gap", "method": {"name": "G₀W₀ from r²SCAN with the DFT code's correction for the incomplete basis, without phonons or spin–orbit coupling", "program": "The DFT code, with the basis correction from", "known_error": "In our tests on 9 compounds of Fe, Co or Ni, G₀W₀ from r²SCAN with the basis correction and the self-energy's diagonal alone missed 9 measured band gaps by 0.3 eV on average (by 35% in the median) and by 0.4 at worst, and was too wide in 8 and too narrow in 1. Spin–orbit coupling was included in 7 of those tests."}, "notes": ["Coordinates of k are in the reciprocal axes of the conventional cell."], "values": {"band_gap_eV": 0.4, "gap_type": "direct, or nearly so", "valence_top_at": "Γ", "conduction_bottom_at": "Γ", "least_direct_gap_eV": 0.4, "numerical_error_eV": 0.25, "quasiparticle_weight_at_valence_top": 0.7, "quasiparticle_weight_at_conduction_bottom": 0.65, "gap_between_the_same_states_in_r²SCAN_eV": 0.44, "gap_between_the_same_states_with_bare_exchange_eV": 6.5}, "structure": {"cell": {"a": 5.761}, "sites": [["Ti", "4a", 0, 0, 0], ["Fe", "4c", 0.25, 0.25, 0.25], ["Co", "4d", 0.75, 0.75, 0.75], ["Al", "4b", 0.5, 0.5, 0.5]], "relaxed_in": "r²SCAN", "starting_structure": "a calculated one from the Materials Project"}, "ground_state": {"method": "r²SCAN", "program": "dft", "energy_above_hull_meV_per_atom": 0, "band_gap_eV": 0.43, "magnetic_order": "none"}, "notes_on_the_results": {"notes": ["Other k-points, in another valley or along a flat band, lie so near an edge in energy that whether the gap is direct is too close to tell. Taken at face value, the conduction band is about as high at a point near k = (0.31, 0, 0) as at Γ.", "On 343 k-points, with the screening and the empty bands cut off at 100 eV, G₀W₀'s gap is an unconverged 0.76 eV between the final edge states. Extrapolating the mesh, from 128 and 343 points, changes that by 0.00 eV. The DFT code's own correction for the incomplete basis, taken from two further runs on that finer mesh, one without it and one with it and with the program's own choice of bands and screening cutoff, changes it by −0.36 eV. The numerical error is about ±0.25 eV, mostly from the basis. The basis's share of that error isn't measured for this crystal, but is taken as 40% of the correction, and at least 0.25 eV.", "The compact d levels of Co, Fe and Ti converge very slowly with the basis in GW, so where they form a band edge, the gap rests on the DFT code's correction for that basis, and may be off by a few tenths of an eV. Its accuracy isn't established for Co and Ti, where the error may be larger.", "If the gap lies between d levels of Co and Fe, it is among the least sure in GW, and can change by over 0.5 eV with the functional that GW starts from.", "As is usual, this G₀W₀ takes only the self-energy's diagonal, and linearises the quasiparticle equation. The weights Z are from the runs without the basis correction.", "The DFT code gives the quasiparticle levels and their correction for the basis, and our own scripts extrapolate them in k-points and interpolate them onto a denser mesh of k-points."]}, "run_times": {"this_property": ["G₀W₀@r²SCAN quasiparticle energies with their ground state, 2 runs (4 atoms, 133 bands, 100 eV screening cutoff): 16 s (128 k-points) and 46 s (7×7×7 k-mesh) on 4 vCPUs (Intel Xeon).", "r²SCAN single point with band energies (4 atoms, 8×8×8 k-mesh, bands at 26 k-points): 9 s on 4 vCPUs (Intel Xeon).", "G₀W₀@r²SCAN quasiparticle energies without the basis correction, with their ground state (4 atoms, 7×7×7 k-mesh, 133 bands, 100 eV screening cutoff): 41 s on 4 vCPUs (Intel Xeon).", "G₀W₀@r²SCAN quasiparticle energies with the basis correction, with their ground state (4 atoms, 7×7×7 k-mesh, 108 bands, 100 eV screening cutoff): 49 s on 4 vCPUs (Intel Xeon).", "Together these used 11 vCPU-minutes."]}}